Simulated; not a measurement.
{"formula": "IrCu6Zn10", "space_group": "P-31m", "property": "Mössbauer parameters", "of": {"nucleus": "193Ir"}, "method": {"name": "r²SCAN", "program": "dft", "known_error": "These runs use's own PAW data, which differ from the ground state's."}, "notes": ["Spin–orbit coupling is left out, which can move the gradients at and beside Ir. In our tests it moved some heavy elements' by next to nothing, and Bi's in Bi₂Se₃ by over half."], "values": {"sites": {"Ir": {"isomer_shift_mm_per_s": -0.72, "quadrupole_splitting_mm_per_s": 1.41, "Vzz_1e21_V_per_m2": 9.12, "asymmetry": 0, "Vzz_axis": "along c"}}}, "structure": {"cell": {"a": 7.158, "c": 5.042}, "sites": [["Ir", "1a", 0, 0, 0], ["Cu", "6k", 0.362, 0, 0.1811], ["Zn", "2c", "1/3", "2/3", 0], ["Zn", "2d", "1/3", "2/3", 0.5], ["Zn", "6k", 0.2869, 0, 0.6796]], "relaxed_in": "r²SCAN", "starting_structure": "a calculated one from the Alexandria database"}, "ground_state": {"method": "r²SCAN", "program": "dft", "energy_above_hull_meV_per_atom": 102, "magnetic_order": "none"}, "notes_on_the_results": {"notes": ["The parameters are for atoms at rest. Velocities are for the γ ray of 73 keV. The splitting has the sign of eQVzz, for the ground level's tabulated quadrupole moment Q of +751 mb (Stone, IAEA, INDC(NDS)-0833, 2021).", "By Löwdin's projections in the DFT code, Ir's d orbitals hold 8.60 electrons, and dxy + dx²−y² − (dxz + dyz)/2 − dz² is −0.09, with z along the axis of Vzz. These counts move charge from anions to cations, so they compare only between sites with like neighbours, and to about 0.03 electron. A positive imbalance makes Vzz more positive, but uneven p orbitals, which aren't counted, often outweigh it.", "The isomer shift is against Ir metal, from the density at the nucleus by a straight line that is fitted to the measured shifts of 7 sites. So few sites make the known error itself unsure, and five of them are complex ions, which we calculated in salts of our own choice."]}, "run_times": {"this_property": ["r²SCAN single point with electric field gradients (17 atoms, 1,053 k-points): 66 s on 4 vCPUs (Intel Xeon).", "r²SCAN single point with electric field gradients on a coarser k-mesh as a check (17 atoms, 490 k-points): 76 s on 4 vCPUs (Intel Xeon).", "r²SCAN single point (17 atoms, 490 k-points): 39 s on 16 vCPUs (Intel Xeon).", "Together these used 20 vCPU-minutes."]}}